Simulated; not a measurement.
{"formula": "Ba3Ge2B6O16", "space_group": "P-1", "property": "band gap", "method": {"name": "HSE06, without phonons or spin–orbit coupling, but for the values that name the coupling", "program": "dft"}, "notes": ["Coordinates of k are in the reciprocal axes of the conventional cell."], "structure": {"cell": {"a": 5.106, "b": 7.651, "c": 8.637, "alpha": 77.39, "beta": 77.34, "gamma": 88.25}, "sites": [["Ba", "1a", 0, 0, 0], ["Ba", "2i", 0.1184, 0.5788, 0.7408], ["Ge", "2i", 0.2714, 0.1697, 0.558], ["B", "2i", 0.3086, 0.756, 0.2949], ["B", "2i", 0.4605, 0.3044, 0.9729], ["B", "2i", 0.4701, 0.0918, 0.2463], ["O", "2i", 0.0169, 0.7177, 0.3713], ["O", "2i", 0.1945, 0.3222, 0.9956], ["O", "2i", 0.2676, 0.1766, 0.3556], ["O", "2i", 0.29, 0.9556, 0.6784], ["O", "2i", 0.3662, 0.9393, 0.2035], ["O", "2i", 0.3707, 0.6334, 0.1806], ["O", "2i", 0.4128, 0.775, 0.9028], ["O", "2i", 0.4591, 0.7033, 0.4265]], "relaxed_in": "r²SCAN", "starting_structure": "a measured one from the Crystallography Open Database"}, "values": {"band_gap_eV": 6.3, "gap_type": "indirect", "valence_top_at": "zone-boundary point k = (0, 0, 0.5)", "conduction_bottom_at": "Γ", "least_direct_gap_eV": 6.41, "least_direct_gap_at": "Γ", "band_gap_with_spin_orbit_eV": 6.3}, "ground_state": {"method": "r²SCAN", "program": "dft", "energy_above_hull_meV_per_atom": 0, "band_gap_eV": 5.08, "magnetic_order": "none"}, "notes_on_the_results": {"notes": ["Spin–orbit coupling doesn't change the gap in r²SCAN on this structure, and so is taken not to change HSE06's."], "on_the_method": {"known_error": "In our tests on 19 crystals other than halides to which it gave over 6 eV, HSE06 missed the measured gap, mostly an edge of absorption, by 0.65 eV on average, and was usually too narrow."}}, "run_times": {"this_property": ["HSE06 single point with band energies (27 atoms, 16 k-points, bands at 1 k-point): 54 s on 16 vCPUs (AMD EPYC).", "r²SCAN+SOC single point with band energies (27 atoms, 36 k-points, with a search for the band edges): 18 min on 16 vCPUs (Intel Xeon).", "Together these used 5.1 vCPU-hours.", "Of these, the runs added for a study of the band edges with spin–orbit coupling used 4.9 vCPU-hours."]}}